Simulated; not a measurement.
{"material": "amorphous Ca₇₀Zr₂₀Mg₁₀", "nominal_atomic_percent": {"Ca": 70.0, "Mg": 10.0, "Zr": 20.0}, "how_its_cells_were_made": "The learned potential PET-MAD-S 1.6 cooled 6 melts of about 100 atoms (starting temperature 1700 to 2000 K) at 18 to 22 K/ps, with its pressure corrected to DFT's, to 45% of their starting temperature, and then to 300 K in a few ps. VASP, in r²SCAN at one k-point, without spin, then relaxed each glass's atoms and volume at 0 K. So fast a quench leaves more disorder than a real glass has, and the composition may really crystallise or unmix.", "caution": "Some of these results are doubtful; see the notes after them.", "cells": 6, "density": {"method": "The volume that VASP's r²SCAN gave after the learned potential's quench.", "known_error": "Against 31 measured amorphous metals it was 3% high on average, and its root-mean-square error in a change was 9%.", "g_per_cm3": 2.18}, "resistivity": {"method": "Calculated by the Kubo–Greenwood formula, in r²SCAN without spin, by our plane-wave PAW DFT code, at 500 eV on a shifted 3×3×3 mesh. The formula's delta function is broadened to a half-width of 0.1 eV at 1/e of its height. The cells' conductivities are averaged over the axes and then over the cells. The structure is VASP's relaxed one, with no thermal motion, so the temperature enters only by the Fermi function. Spin–orbit coupling, localisation beyond the cell, and a real sample's impurities, voids and surfaces are left out.", "known_error": "It narrowly missed our bar on 93 measured amorphous metals with under 40% of Mn, Fe and Co. It was about 10% low on average, and the root-mean-square error of the logarithm was 26% (32% among films), against 53% for one constant. By a split made afterwards, the 71 that are based on transition metals give 21% against 28%, with 83% of clearly different pairs in the right order, where our bar is 85%. All ten that measure over 300 µΩ cm came out at 0.4 to 0.7 of that. Only one of the 93 held nitrogen, and none was a boride or phosphide of an early transition metal.", "numerical_tests": "In tests on other cells, a 4×4×4 mesh moved seven resistivities by −2 to +7%. In PBEsol, 200 atoms moved three glasses' by about 1%, and raised a better conductor's by 19%. Our own sum on VASP's matrix elements agreed within 3% in three cells, in r²SCAN and PBEsol.", "cautions": ["Some of these results are doubtful; see the notes after them."], "at_300_k_microohm_cm": 115.0, "its_standard_error_over_the_cells": 3.0, "by_cell_microohm_cm": {"1": 111.0, "2": 108.0, "3": 109.0, "4": 119.0, "5": 127.0, "6": 119.0}, "at_other_broadenings_microohm_cm": {"0.05 eV": 116.0, "0.2 eV": 121.0, "0.4 eV": 152.0}, "notes_on_the_results": {"cautions": ["In cells 3, 4, 5 and 6, the program found no broadening at which the conductivity is level at 300 K.", "Among the checked alloys that were calculated at 100 to 200 µΩ cm, one constant did as well as this method (22%), so a small difference from another such alloy may not be real."]}}, "thermal_conductivity": {"method": "The electrons' part is from the same Kubo–Greenwood sums, in r²SCAN without spin, by our plane-wave PAW DFT code. The vibrations' part is by the harmonic theory of Allen and Feldman, in r²SCAN without spin, by our plane-wave PAW DFT code. That relaxed the atoms of cells 1 and 2 again, and found the force constants by perturbation theory, at 500 eV and Γ with the levels smeared by 0.2 eV. They were interpolated to 4×4×4 wavevectors, and the theory's delta function was given a standard deviation of 0.4 to 0.41 meV. The structure is frozen at every temperature. Anharmonicity and the long free paths of sound waves are left out.", "known_error": "It failed our check on 17 totals from laboratories, with a root-mean-square error of the logarithm of 44%, against 42% for a guess from one resistivity for all. Without one paper's three Fe–Sn films, whose values are indirect, those are 27 and 39%. By a split made afterwards, the seven non-magnetic ones, all bulk glasses of Zr or Pd, give 9 and 15%, but are too few to judge by. The electrons' part has the resistivity's error. In five non-magnetic glasses the vibrations' part was 0.4 to 0.8 of what the measured total leaves after the Wiedemann–Franz law. Only room temperature was compared.", "cautions": ["Some of these results are doubtful; see the notes after them."], "total_at_300_k_w_per_m_k": 6.84, "electrons_part_at_300_k_w_per_m_k": 6.43, "their_lorenz_number_v2_per_k2": 2.47e-08, "vibrations_part_at_300_k_w_per_m_k": 0.41, "total_by_temperature_w_per_m_k": {"100 K": 2.46, "150 K": 3.57, "200 K": 4.66, "250 K": 5.75, "300 K": 6.84, "400 K": 9.03, "500 K": 11.2, "600 K": 13.3}, "notes_on_the_results": {"cautions": ["In cell 1, some interpolated modes away from Γ are imaginary, and are left out."]}}, "thermopower": {"method": "The same Kubo–Greenwood sums, in r²SCAN without spin, by our plane-wave PAW DFT code.", "known_error": "It isn't converged in the mesh or the broadening, and halving or doubling that flipped its sign in about a third of 270 alloys. In three papers' nine glasses, eight of them based on Ca or Ga, its sign was right, and its root-mean-square error was 4 µV/K, against 6 for guessing zero. It didn't follow their changes with composition.", "at_300_k_microvolt_per_k": 3.9, "its_standard_error_over_the_cells": 0.8, "at_other_broadenings_microvolt_per_k": {"0.05 eV": 3.7, "0.2 eV": 3.2}}, "density_of_states": {"method": "Our sums over the same levels, in r²SCAN without spin, by our plane-wave PAW DFT code, each broadened by exp(−x²/s²) with s = 0.15 eV, and counting both spins.", "known_error": "It wasn't checked against measurements. A measured Sommerfeld coefficient is larger than the bare one, by the electrons' coupling to vibrations and spins.", "at_the_fermi_level_per_ev_and_atom": 1.1, "bare_sommerfeld_coefficient_mj_per_k2_and_mole_of_atoms": 2.7, "by_depth_below_the_fermi_level_per_ev_and_atom": {"0.5 eV": 0.96, "1 eV": 0.79, "1.5 eV": 0.71, "2 eV": 0.61, "2.5 eV": 0.4, "3 eV": 0.29, "3.5 eV": 0.21, "4 eV": 0.14, "4.5 eV": 0.09, "5 eV": 0.07, "5.5 eV": 0.0, "6 eV": 0.0, "6.5 eV": 0.0, "7 eV": 0.0, "7.5 eV": 0.0, "8 eV": 0.0}}, "thermodynamics": {"method": "Our harmonic sums over the modes of cells 1 and 2, in r²SCAN without spin, by our plane-wave PAW DFT code, at constant volume and with no part for electrons or spins.", "known_error": "They weren't checked against measurements. They leave out anharmonicity, expansion, the glass transition and the configurational entropy.", "heat_capacity_j_per_g_k": {"100 K": 0.392, "150 K": 0.451, "200 K": 0.476, "250 K": 0.488, "300 K": 0.495, "400 K": 0.502, "500 K": 0.505, "600 K": 0.507}, "vibrational_entropy_at_300_k_j_per_k_and_mole_of_atoms": 41.5, "zero_point_energy_mev_per_atom": 22.6}, "notes_on_the_results": {"caution": ["Some or all of this alloy's cells have partly unmixed, into domains about as wide as a cell. So the values can depend on the cell's size, and needn't be a uniform glass's."]}, "run_times": ["r²SCAN ground state and Kubo–Greenwood sums in our DFT code, 6 runs (100 atoms): 624 to 698 s each on 16 vCPUs (AMD EPYC).", "r²SCAN relaxation, perturbation theory and Allen–Feldman sums in our DFT code, 2 runs (100 atoms): 4,817 to 4,992 s each on 16 vCPUs (AMD EPYC)."]}